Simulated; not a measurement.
{"title": "AlCl₃(g) → AlCl₂* + Cl*, at two bonded surface atoms (bare Ge and bare Ge) on otherwise H-covered Ge(110)", "sort": "dissociative adsorption", "process": "epitaxy on Ge from the vapour, or its doping, pretreatment or contamination", "equation": "AlCl₃(g) → AlCl₂* + Cl*", "surface": "H-covered Ge(110): unreconstructed. Each dangling bond bears H, except at the reacting site. The site is two bonded surface atoms (Ge and Ge), which are bare. What it costs to uncover a site isn't counted. In the equation, * marks a group on the surface.", "molecules": ["aluminium trichloride"], "series": [{"series": "dissociative adsorption, as the reaction changes (crystal: Ge; face: (110); cover of the other sites: H; at two bonded surface atoms (bare Ge and bare Ge))", "what_changes": "the reaction", "here": "AlCl₃(g) → AlCl₂* + Cl*"}, {"series": "dissociative adsorption, as the crystal changes (reaction: AlCl₃(g) → AlCl₂* + Cl*; face: (110); cover of the other sites: H; site: two bonded surface atoms)", "what_changes": "the crystal", "here": "Ge, at two bonded surface atoms (bare Ge and bare Ge)"}, {"series": "dissociative adsorption, as the face changes (reaction: AlCl₃(g) → AlCl₂* + Cl*; crystal: Ge; cover of the other sites: H)", "what_changes": "the face", "here": "(110), at two bonded surface atoms (bare Ge and bare Ge)"}], "method": {"slab": "The slab has 5 atomic layers, and was built at the bulk's r²SCAN+rVV10 lattice constants. Its lowest layer is held, as is the underside's ending of H. The top's reconstruction and cover were chosen, and weren't tested against others. For this record DFT relaxed all but the 24 held atoms of the slab's 82 (Ge₆₀H₂₂), in a periodic cell of 12.00 by 11.31 Å at 90° (1.36 nm²) that is 25 Å high.", "dft": "Plane-wave PAW DFT in our DFT code, with a cutoff of 510 eV (around which the plane waves fade out), a 2×2 mesh of k-points shifted from Γ by 0.5 and 0.5 of a step, Gaussian smearing of 0.02 eV and a dipole correction. Each gas is one molecule in a box, at the same cutoff. Structures were converged on r²SCAN+rVV10's own forces, to 0.03 eV/Å unless a doubt says otherwise, by our optimiser, in which a learned potential only chooses the next point. Each energy is then a single point with a search for lower electronic states, magnetic ones included. The values in HSE06-D3(BJ), rev-vdW-DF2 and RPBE are such single points on r²SCAN+rVV10's structures, and not those methods' own minima or saddles. RPBE has no dispersion term, so can put a state that dispersion binds, as it does a large adsorbed molecule, far too high.", "search": "Paths were searched with the potential PET-MAD (PET-MAD-S 1.6, learned from r²SCAN without spin), with D3(BJ) added. From 2 choices of reacting atoms it relaxed 109 poses with the bonds half made, tried to climb from 15 of them to saddles, and drove the bonds from 10 other starts, and found 21 paths, repeats included. 3 of the lowest paths were then tried in DFT. The record gives one that runs downhill from the gas if there is one, and otherwise the lowest, preferring those without side reactions. Each saddle has a negative curvature in DFT, and was followed down on both sides. A lower path, or another reaction altogether, may exist. Any barrier between the gas and the path's start wasn't searched for in DFT.", "clusters": "A value “on a cluster” is the slab's in HSE06-D3(BJ), plus the named method's less HSE06-D3(BJ)'s on H12AlCl3Ge6, which is cut from each structure around the reacting atoms, with H on its 10 cut bonds. A gas is its own cluster. Those runs are our DFT code's, all-electron and scalar-relativistic, with the functionals in x2c-TZVPPall with added diffuse functions, and with no counterpoise correction. Whatever the cluster leaves out, such as most of a molecule's binding by dispersion, stays the hybrid's. As a test of the cut, the change from r²SCAN+rVV10 to HSE06-D3(BJ) in the barrier differs by 0.02 eV between cluster and slab, or 6% of that value.", "zero_point_terms": "They are harmonic, from the vibrations of 12 atoms at and around the reacting bonds, with all the others held. Each is for r²SCAN+rVV10's own states, and needn't suit a method whose value is between others.", "warnings": "The optimiser's points go through the program's interface for dynamics, which can warn of a trajectory's energy whenever the search jumps to an unrelated structure. A real change of electronic state at a given structure shows against its single point, and is then listed as a doubt."}, "known_errors": ["This sort of step missed our check against measurements. Against 3 measured activation energies of hydrides' and HCl's sticking on Si(001) and Ge(001), with zero-point terms added and the lowest of our mechanisms for each, r²SCAN+rVV10 was off by 0.33 eV on average (98% of their mean size), and too low in each. On the same structures the error was 0.26 eV (77%) in HSE06-D3(BJ), 0.21 eV (62%) in rev-vdW-DF2, 0.19 eV (57%) in RPBE. An apparent activation energy of sticking is only a rough measure of the saddle's energy from the gas.", "In 94 random steps of this kind, a second search with two to four times the tries found a path more than 0.1 eV lower, or one with no barrier, in 6, where barriers averaged 1.0 eV. Six slower ones hadn't ended, and neither search can find a mechanism that wasn't among its routes.", "On our structures, mostly of non-metals, VASP's single points repeated 133 of r²SCAN+rVV10's barriers to 0.008 eV on average (1% of their mean size), and 159 reaction energies to 0.012 eV (1%). A finer k-mesh moved such values by under 0.01 eV on average (under 1%), and by 0.17 eV at most.", "Energies are electronic ones, extrapolated to no smearing, with no zero-point, thermal or entropy terms and no spin–orbit coupling. They hold for this slab and coverage, and the slab's size wasn't varied for this case."], "reacting_bonds": {"site_and_mechanism": "AlCl₂ goes to a surface Ge atom and Cl to the other", "bonds_to_form": ["Al83–Ge4", "Cl84–Ge8"], "bonds_to_break": ["Al83–Cl84"]}, "outcome": "One saddle was found on the path.", "values": [{"quantity": "barrier", "definition": "The energy of the saddle less that of the path's start.", "eV": {"r²SCAN+rVV10": 0.25, "HSE06-D3(BJ)": 0.21, "rev-vdW-DF2": 0.24, "RPBE": 0.24, "ωB97M-V on a cluster": 0.22}, "agreement": "The slab's 3 methods with dispersion span 0.04 eV, or 16% of r²SCAN+rVV10's value.", "zero_point_term_to_add_eV": {"r²SCAN+rVV10": -0.01}}, {"quantity": "saddle's energy from the gas", "definition": "The energy of the saddle less that of the reactants apart. It's negative where the saddle lies below the gas's level.", "eV": {"r²SCAN+rVV10": -1.34, "HSE06-D3(BJ)": -1.58, "rev-vdW-DF2": -1.02, "RPBE": -0.29, "ωB97M-V on a cluster": -1.5}, "agreement": "The slab's 3 methods with dispersion agree on the sign, and span 0.56 eV, or 42% of r²SCAN+rVV10's value. RPBE, without dispersion, has the same sign as r²SCAN+rVV10.", "zero_point_term_to_add_eV": {"r²SCAN+rVV10": 0.03}}, {"quantity": "reverse barrier", "definition": "The energy of the saddle less that of the path's end.", "eV": {"r²SCAN+rVV10": 0.0, "HSE06-D3(BJ)": 0.01, "rev-vdW-DF2": 0.01, "RPBE": 0.0, "ωB97M-V on a cluster": 0.0}, "agreement": "The slab's 3 methods with dispersion span 0.01 eV.", "zero_point_term_to_add_eV": {"r²SCAN+rVV10": 0.0}}, {"quantity": "adsorption energy", "definition": "The energy of the path's start less that of the reactants apart. It's negative where the gas binds. In that state Ge8–Cl84 formed already, though none of the step's bonds has parted. Only places near the reacting sites were searched.", "eV": {"r²SCAN+rVV10": -1.59, "HSE06-D3(BJ)": -1.79, "rev-vdW-DF2": -1.26, "RPBE": -0.53, "ωB97M-V on a cluster": -1.72}, "agreement": "The slab's 3 methods with dispersion agree on the sign, and span 0.53 eV, or 33% of r²SCAN+rVV10's value. RPBE, without dispersion, has the same sign as r²SCAN+rVV10.", "zero_point_term_to_add_eV": {"r²SCAN+rVV10": 0.04}}, {"quantity": "reaction energy", "definition": "The energy of the path's end less that of the reactants apart. It's negative where the step releases energy. The product is the minimum in which this path ends, and may not be the lowest.", "eV": {"r²SCAN+rVV10": -1.34, "HSE06-D3(BJ)": -1.59, "rev-vdW-DF2": -1.02, "RPBE": -0.29, "ωB97M-V on a cluster": -1.5}, "agreement": "The slab's 3 methods with dispersion agree on the sign, and span 0.57 eV, or 43% of r²SCAN+rVV10's value. RPBE, without dispersion, has the same sign as r²SCAN+rVV10.", "zero_point_term_to_add_eV": {"r²SCAN+rVV10": 0.03}}], "rate_constants": {"about": "log₁₀ of rates in s⁻¹ over one saddle at one site, by harmonic transition-state theory. Each takes its method's energies, and r²SCAN+rVV10's quantum vibrations of the atoms that the zero-point terms cover, with those under 50 cm⁻¹ raised to that. The spread is that of the methods with dispersion. It isn't the whole error, since tunnelling, other paths, anharmonic motion and the other atoms' entropy are left out. None is given where a barrier is too low for the theory, or from a molecule that the method binds by under 3kT. They haven't been checked against measurements, and aren't rates of growth or etching.", "tables": [{"of": "From the path's start over the saddle. The molecule can desorb instead, so this doesn't rank gases by how readily they react.", "rates": [{"celsius": 300, "log10_per_second": {"r²SCAN+rVV10": 10.6, "HSE06-D3(BJ)": 10.9, "rev-vdW-DF2": 10.7, "RPBE": 10.6, "ωB97M-V on a cluster": 10.8}, "spread_in_decades": 0.3}, {"celsius": 400, "log10_per_second": {"r²SCAN+rVV10": 10.9, "HSE06-D3(BJ)": 11.2, "rev-vdW-DF2": 11.0, "RPBE": 11.0, "ωB97M-V on a cluster": 11.1}, "spread_in_decades": 0.3}, {"celsius": 500, "log10_per_second": {"r²SCAN+rVV10": 11.1, "HSE06-D3(BJ)": 11.4, "rev-vdW-DF2": 11.2, "RPBE": 11.2, "ωB97M-V on a cluster": 11.3}, "spread_in_decades": 0.3}]}]}, "states": {"about": "All of these are r²SCAN+rVV10's, unless a key names another method. An atom's number is its place in the cell, and a bonded neighbour is any atom within about 1.3 times the sum of the covalent radii, which at a saddle can be a mere contact. Energies count from the surface before the step, with any arriving gas far away. An imaginary wavenumber is from DFT's curvature along a direction that the optimiser's model gave, so its size is a lower limit. Stiff vibrations are the harmonic ones above 1300 cm⁻¹, of the atoms around the reacting bonds alone. Bader's charges are left out where their basins were doubtful, and on a slab with covalent bonds between like atoms, where their signs can mislead. Löwdin's are on another scale, and are too positive by the electrons that their orbitals miss, as their mean shows. A slab's gap and edges are those of the whole thin slab at its k-points, surface states and underside included, so they aren't the material's own. Those points omit Γ, so they can overstate even the slab's gap, and serve only to compare states. Where a molecule has no bound empty level, its LUMO is a state of its box. The dipole is the whole cell's, and is positive where its positive end is on top.", "in_order": [{"state": "the surface before the step", "is": "a minimum", "stiff_vibrations_per_cm": [2015, 2043], "bonded_neighbours_Å": {"Ge4": "Ge8 2.43, Ge7 2.43, Ge16 2.43", "Ge8": "Ge4 2.43, Ge5 2.50, Ge20 2.57"}, "loewdin_charges_e": {"Ge4": 0.18, "Ge8": -0.08, "mean of all atoms": 0.03}, "gap_eV": {"r²SCAN+rVV10": 0.98, "HSE06-D3(BJ)": 1.33}, "band_edges_from_the_vacuum_eV": {"r²SCAN+rVV10": {"highest_filled": -5.0, "lowest_empty": -4.02}, "HSE06-D3(BJ)": {"highest_filled": -5.14, "lowest_empty": -3.81}}, "dipole_e_Å": -0.06}, {"state": "the arriving gas", "is": "a molecule of AlCl₃", "lengths_Å": {"Al83–Cl84": 2.07}, "bonded_neighbours_Å": {"Al83": "Cl85 2.07, Cl86 2.07, Cl84 2.07", "Cl84": "Al83 2.07"}, "loewdin_charges_e": {"Al83": 1.07, "Cl84": -0.28, "mean of all atoms": 0.06}, "homo_lumo_gap_eV": {"r²SCAN+rVV10": 6.51, "HSE06-D3(BJ)": 7.14}}, {"state": "the path's start", "is": "a minimum", "energy_eV": -1.59, "lengths_Å": {"Al83–Ge4": 2.49, "Cl84–Ge8": 2.42, "Al83–Cl84": 2.35}, "stiff_vibrations_per_cm": [2065, 2083], "bonded_neighbours_Å": {"Ge4": "Ge16 2.44, Ge8 2.44, Ge7 2.45, Al83 2.49", "Ge8": "Cl84 2.42, Ge20 2.44, Ge4 2.44, Ge5 2.44", "Al83": "Cl86 2.10, Cl85 2.10, Cl84 2.35, Ge4 2.49", "Cl84": "Al83 2.35, Ge8 2.42"}, "loewdin_charges_e": {"Ge4": -0.16, "Ge8": 0.26, "Al83": 0.8, "Cl84": -0.18, "mean of all atoms": 0.03}, "gap_eV": {"r²SCAN+rVV10": 1.86, "HSE06-D3(BJ)": 2.25}, "dipole_e_Å": -0.59}, {"state": "the saddle", "is": "a saddle", "energy_eV": -1.34, "lengths_Å": {"Al83–Ge4": 2.44, "Cl84–Ge8": 2.23, "Al83–Cl84": 3.55}, "angles_deg": {"Cl84–Al83–Ge4": 70, "Al83–Cl84–Ge8": 75}, "imaginary_wavenumber_per_cm": 25, "stiff_vibrations_per_cm": [2058, 2072], "bonded_neighbours_Å": {"Ge4": "Ge8 2.43, Ge16 2.44, Ge7 2.44, Al83 2.44", "Ge8": "Cl84 2.23, Ge4 2.43, Ge5 2.44, Ge20 2.44", "Al83": "Cl85 2.09, Cl86 2.09, Ge4 2.44", "Cl84": "Ge8 2.23"}, "loewdin_charges_e": {"Ge4": -0.17, "Ge8": 0.3, "Al83": 0.82, "Cl84": -0.28, "mean of all atoms": 0.03}, "gap_eV": {"r²SCAN+rVV10": 2.08, "HSE06-D3(BJ)": 2.44}, "dipole_e_Å": -0.43}, {"state": "the path's end", "is": "a minimum", "energy_eV": -1.34, "lengths_Å": {"Al83–Ge4": 2.44, "Cl84–Ge8": 2.22, "Al83–Cl84": 3.84}, "stiff_vibrations_per_cm": [2053, 2070], "bonded_neighbours_Å": {"Ge4": "Ge8 2.44, Ge16 2.44, Ge7 2.44, Al83 2.44", "Ge8": "Cl84 2.22, Ge5 2.44, Ge4 2.44, Ge20 2.44", "Al83": "Cl85 2.09, Cl86 2.09, Ge4 2.44", "Cl84": "Ge8 2.22"}, "loewdin_charges_e": {"Ge4": -0.17, "Ge8": 0.31, "Al83": 0.82, "Cl84": -0.28, "mean of all atoms": 0.03}, "gap_eV": {"r²SCAN+rVV10": 2.07, "HSE06-D3(BJ)": 2.44}, "dipole_e_Å": -0.41}]}, "structures": {"about": "Positions in Å of the reacting groups and the atoms that hold them, with the vacuum along +z. The slab is periodic in its plane, so two bonded atoms may be printed a cell apart. The minima and saddles are r²SCAN+rVV10's.", "the path's start": "Ge4 1.94 4.11 15.27; Ge5 6.04 4.24 15.16; Ge7 0.04 5.65 15.16; Ge8 3.95 5.47 14.96; Ge16 1.98 2.76 13.24; Ge20 4.01 7.16 13.21; Al83 2.53 4.26 17.68; Cl84 3.69 6.26 17.23; Cl85 3.93 2.93 18.53; Cl86 0.89 4.76 18.89", "the saddle": "Ge4 1.97 4.20 15.20; Ge5 6.04 4.24 15.19; Ge7 0.01 5.66 15.17; Ge8 3.99 5.55 15.08; Ge16 1.99 2.78 13.22; Ge20 4.01 7.12 13.21; Al83 2.10 3.58 17.56; Cl84 3.84 6.63 17.03; Cl85 3.77 2.82 18.55; Cl86 0.42 3.96 18.73", "the path's end": "Ge4 1.97 4.20 15.21; Ge5 6.03 4.24 15.19; Ge7 0.00 5.64 15.18; Ge8 3.99 5.56 15.11; Ge16 1.99 2.79 13.22; Ge20 4.00 7.10 13.21; Al83 2.02 3.41 17.52; Cl84 3.89 6.72 16.99; Cl85 3.74 2.83 18.56; Cl86 0.26 3.54 18.64"}, "run_times": ["relaxations with the learned potential PET-MAD and D3(BJ) (82 atoms): 18 s on 8 vCPUs (Intel Xeon).", "search for the step's paths with the learned potential PET-MAD and D3(BJ) (86 atoms): 940 s on 16 vCPUs (AMD EPYC).", "r²SCAN+rVV10 relaxation in our DFT code, with the learned potential PET-MAD choosing the steps, 3 runs (82 to 86 atoms): 60 to 136 s each on 16 vCPUs (AMD EPYC).", "r²SCAN+rVV10 single point in our DFT code, with a search for lower electronic states, 6 runs (82 to 86 atoms): 108 to 259 s each on 16 vCPUs (AMD EPYC, Intel Xeon).", "r²SCAN+rVV10 relaxation of a molecule in our DFT code, with the learned potential PET-MAD choosing the steps (4 atoms): 15 s on 8 vCPUs (AMD EPYC).", "r²SCAN+rVV10 single point of a molecule in our DFT code, with a search for lower electronic states (4 atoms): 17 s on 8 vCPUs (AMD EPYC).", "r²SCAN+rVV10 search for saddles and their ends in our DFT code, with the learned potential PET-MAD choosing the steps (86 atoms): 925 s on 16 vCPUs (Intel Xeon).", "rev-vdW-DF2 single point of a molecule in our DFT code, with a search for lower electronic states (4 atoms): 14 s on 8 vCPUs (AMD EPYC).", "RPBE single point of a molecule in our DFT code, with a search for lower electronic states (4 atoms): 5 s on 8 vCPUs (AMD EPYC).", "HSE06-D3(BJ) single point of a molecule in our DFT code, with a search for lower electronic states (4 atoms): 14 s on 8 vCPUs (AMD EPYC).", "rev-vdW-DF2 single point in our DFT code, with a search for lower electronic states (82 atoms): 96 s on 16 vCPUs (AMD EPYC).", "RPBE single point in our DFT code, with a search for lower electronic states (82 atoms): 79 s on 16 vCPUs (AMD EPYC).", "HSE06-D3(BJ) single point in our DFT code, with a search for lower electronic states (82 atoms): 23 s on one H200.", "rev-vdW-DF2 single points on 3 structures in our DFT code, with a search for lower electronic states (86 atoms): 534 s on 16 vCPUs (Intel Xeon).", "RPBE single points on 3 structures in our DFT code, with a search for lower electronic states (86 atoms): 898 s on 16 vCPUs (Intel Xeon).", "HSE06-D3(BJ) single points on 3 structures in our DFT code, with a search for lower electronic states (86 atoms): 2,330 s on 16 vCPUs (AMD EPYC).", "r²SCAN+rVV10 force constants by finite differences in our DFT code, 4 runs (82 to 86 atoms): 478 to 1,492 s each on 16 vCPUs (AMD EPYC, Intel Xeon).", "r²SCAN+rVV10 force constants by finite differences in our DFT code (4 atoms): 72 s on 8 vCPUs (AMD EPYC).", "single points of a molecule or a capped cluster in HSE06-D3(BJ), ωB97M-V, r²SCAN+rVV10, in a triple-zeta basis, in our DFT code, 5 runs (4 to 22 atoms): 7 to 91 s each on 8 vCPUs (AMD EPYC, AMD EPYC 9755, Intel Xeon)."]}